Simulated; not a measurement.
{"formula": "LiNb3O8", "space_group": "Cmcm", "property": "point defect", "of": {"defect": "Ti on Nb's site", "site": ["Nb", "4c", 0, 0.2596, 0.25]}, "method": {"name": "HSE06 supercell at one k-point, with the atoms held where r²SCAN left them after a search in PBEsol, and corrected for its size", "program": "VASP 6.6.1, with our DFT code for the band gap and the permittivities, and pydefect 0.10.1 for the correction"}, "notes": ["Where Ti has a partly filled d or f shell, its levels are less sure, since its structures and spins come from semilocal functionals, and a hybrid too can misplace such a shell.", "Only the nearest neighbours are listed, so longer bonds may be left out.", "In such a compound of Nb, HSE06's gap may be too wide as well as too narrow, and the levels' depths err with it.", "The remaining notes are on the crystal's structure and ground state.", "In a wide-gap oxide of Ti, V, Nb, Ta, Mo or W, the gap in r²SCAN is typically 0 to 15% below the measured edge of absorption, by our tests."], "caution": "Some of these results are doubtful; see the notes after them.", "values": {"host_band_gap_eV": 4.15, "stable_charges": null, "transition_levels": [{"charges": "+2/-1", "above_valence_band_eV": null, "below_conduction_band_eV": null}]}, "structure": {"cell": {"a": 3.804, "b": 20.675, "c": 8.832}, "sites": [["Li", "4c", 0, 0.0139, 0.25], ["Nb", "4c", 0, 0.2596, 0.25], ["Nb", "8f", 0, 0.1274, 0.5562], ["O", "4c", 0, 0.788, 0.25], ["O", "4c", 0, 0.9208, 0.25], ["O", "8f", 0, 0.0645, 0.0746], ["O", "8f", 0, 0.2039, 0.0919], ["O", "8f", 0, 0.3469, 0.0909]], "relaxed_in": "r²SCAN", "starting_structure": "a guess, made by putting other elements into another crystal's structure, and relaxing or resizing it with learned potentials"}, "ground_state": {"method": "r²SCAN", "program": "our DFT code", "energy_above_hull_meV_per_atom": 36, "magnetic_order": "none"}, "notes_on_the_results": {"notes": ["Charges from +3 to −1 were calculated, in a supercell of 72 atoms whose images lie 9.6 Å apart. There, at one mean-value k-point, away from Γ, VASP relaxed 20 defect structures with PBEsol, and then, with r²SCAN, the best at each charge that the defect held. A relaxation stops, often at its first step in the second functional, once it is predicted to gain under 4 meV more in the first or 8 meV in the second, and that gain is counted. One that runs out of steps may have up to 50 meV left. The size correction (after Kumagai and Oba) uses a static permittivity of 7 to 22 by axis. Of two sites it is on the one that is lowest at a charge of −1, by 0.29 eV in PBEsol. Its other charges were started only there, and on another site its levels may differ.", "VASP then ran HSE06 on six of the defect's structures and on the perfect cell, with the atoms held. Those are the states that were stable in r²SCAN or might become so, with any other spin that lay lowest in PBEsol but that neither of the two could hold, and the hybrid hasn't tested any other charge. The valence-band top is the perfect cell's highest level, moved by r²SCAN's step from its k-point to the true top, and the gap of 4.1 eV is HSE06's by our DFT code.", "The study in r²SCAN has these doubts. The closed shell at a charge of +1 came out unstable beside a stable open one, from whose structure it wasn't started. So a lower form or spin of it may have been missed, and its energy and levels aren't settled. The hybrid ran only on its structures, so a level beside a charge of +1 isn't settled here either.", "As the Fermi level rises through the gap, the defect's charge seems to go from +2 to −1. (+2/−1) isn't settled, and came out 1.43 eV above the valence-band top and 2.71 eV below the conduction-band bottom. It takes more than one electron at once (negative U), and there the charge +1 lies 0.29 eV higher and 0 lies 0.34 eV higher.", "Counting from the valence-band top, the study from r²SCAN's energies, in the same gap, has (+2/−1) at 1.33 eV. Not all of that study's levels are settled.", "At a charge of −1, it has 4 O at 1.78 to 1.98 Å, where Nb had 4 O at 1.81 to 1.99 Å. At a charge of +2, with one unpaired electron and 93% of the atoms' spin on two O, it has 6 O at 1.88 to 2.09 Å, where Nb had 4 O at 1.81 to 1.99 Å, and lies 0.5 Å off the site, and one O atom has moved 1.3 Å off its site, and two O have formed a bond of 1.34 Å.", "At a charge of +2, HSE06 leaves a force of 0.9 eV/Å, net of any in the perfect cell, on an atom, so that state might gain up to some tenths of an eV by relaxing.", "The remaining notes are on the crystal's structure and ground state.", "The crystal lies 36 meV per atom above another structure of this formula, a measured one (COD 9015591) in space group P2_1/c."], "on_the_method": {"known_error": "Only two deep acceptors' levels were checked, which were 0.06 and 0.13 eV deeper than measured."}}, "run_times": {"this_property": ["Our DFT code, r²SCAN single point (24 atoms, 36 k-points): 11 s on 4 vCPUs (AMD EPYC).", "Our DFT code, HSE06 single point with band energies (24 atoms, 36 k-points, bands at 1 k-point): 84 s on 16 vCPUs (AMD EPYC).", "Our DFT code, r²SCAN single point with band energies (24 atoms, 80 k-points, bands at 4 k-points): 22 s on 4 vCPUs (AMD EPYC).", "Our DFT code, r²SCAN DFPT Γ-point phonons, permittivity and Born charges with their ground state (24 atoms, 36 k-points, further k-points of its own for the field's response): 49 s on 16 vCPUs (AMD EPYC).", "pydefect, finite-size charge corrections, 34 runs: 2 to 4 s each on 4 vCPUs, summing to 83 s.", "Its runs, timed or not, include those on the perfect crystal, and the semilocal search for the defect's structures."]}}